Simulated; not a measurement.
{"formula": "Zr4CuP", "space_group": "P4/mcc", "property": "dilute substitutional solute", "of": {"solute": "Fe"}, "method": {"name": "r²SCAN supercell, relaxed in a fixed cell and corrected for its strain", "program": "dft", "known_error": "In pure non-magnetic metals, plain r²SCAN missed 22 measured heats of solution by 0.13 eV on average and up to 0.5, 32 changes of volume by 0.6 Å³ and up to 3.8, with transition metals' the worst, and 18 bindings with a vacancy by 0.07 eV and up to 0.2, and all three heats at saturation were 0.3 to 0.7 eV too high; no compound was checked."}, "notes": ["One atom of Fe took the place of one of P or Cu or Zr in a supercell of 48 atoms that repeats every 10.6 Å, and the atoms were relaxed in the fixed cell. Each of three unlike sites was calculated."], "structure": {"cell": {"a": 6.499, "c": 5.355}, "sites": [["Zr", "8m", 0.1599, 0.3465, 0], ["Cu", "2a", 0, 0, 0.25], ["P", "2c", 0.5, 0.5, 0.25]], "relaxed_in": "r²SCAN", "starting_structure": "a calculated one from the Materials Project"}, "values": {"replaces": "P", "heat_of_solution_from_its_element_eV": -0.67, "chemical_potential_of_the_replaced_atom_for_that_heat_from_its_element_eV": -3.6, "heat_of_solution_at_saturation_eV": -0.4, "change_of_volume_Å3_per_solute_atom": 3.1, "solute_moment_μB": 1.9}, "ground_state": {"method": "r²SCAN", "program": "dft", "energy_above_hull_meV_per_atom": 65, "magnetic_order": "none"}, "notes_on_the_results": {"notes": ["Its heat of solution on P is −0.67 eV, counted from ferromagnetic bcc Fe (space group Im-3m), so dissolving it gives off heat. By these energies the host lies above a mixture of other phases, and so can't grow in equilibrium. The conditions that those would set stand in for its growth, with a chemical potential, counted from the element at 0 K, of −3.60 eV for P. The heat would be 0.38 eV on Cu and 1.63 eV on Zr. At saturation the heat on P is −0.40 eV, with chemical potentials, counted from the elements at 0 K, of −0.27 eV for Fe and −3.60 eV for P, in equilibrium with solid Zr₇Cu₁₀ from the Materials Project, solid Zr₂Cu from the Materials Project, solid Zr₃P from the Materials Project and solid ZrFe₂ from the Materials Project. With little or no cost even then, it may dissolve far beyond the dilute limit, or form a compound that isn't listed. The host lies 65 meV per atom above its competing phases of other formulas, and is taken as level with them for the chemical potentials, which is a convention: setting them by the host and some of those phases could move a heat by many times that much. r²SCAN puts the magnetic metal Fe too low in energy beside many of its compounds, so a heat that is counted from it may be some tenths of an eV too high, above all where the solute loses its moment.", "With the Fe on P, relaxing moves the nearest atoms: 2 P by 0.29 Å inwards; 8 Zr by 0.03 Å outwards. The Fe stays on the site, and as nearest neighbours has 2 P at 2.39 Å and 8 Zr at 2.80 Å. By the cell's stress and the host's bulk modulus, each atom of Fe would swell the crystal by 3.1 Å³, or 17% of a mean atom's volume. The Fe has a moment of 1.88 μB. A real solute's may fluctuate or be screened, which this calculation can't show, and its size and heat depend on it. The cell has a net moment of 0.30 μB, along the solute's.", "On Cu the Fe would change the volume by +0.7 Å³, has a moment of 2.44 μB, and has 2 Cu at 2.65 Å and 8 Zr at 2.81 Å. On Zr it would change the volume by −8.0 Å³, has a moment of 3.09 μB, and has 2 Cu at 2.71 Å, 2 P at 2.74 Å and 3 Zr at 2.82 to 3.10 Å.", "No site between the atoms was calculated. Each cell was relaxed again after the Fe had been pushed 0.3 Å off its place, so that no symmetry could hold it. That gained no more than 0.02 eV. A lower form may still have been missed. Zero-point motion and the entropy of vibrations are left out."]}, "run_times": {"this_property": ["Choice of a supercell: 3 s on 16 vCPUs (AMD EPYC).", "r²SCAN single point, 9 runs: from 7 s (12 atoms, 768 k-points) to 4.5 min (48 atoms, 192 k-points, spin-polarised) on 16 vCPUs, summing to 15 min.", "r²SCAN relaxation in a fixed cell, 12 runs (48 atoms, 3×3×3 k-mesh): from 16 s (4 steps) to 5.0 min (spin-polarised, 5 steps) on 16 vCPUs, summing to 20 min.", "Together these used 9.4 vCPU-hours.", "Its runs, timed or not, include those on the perfect crystal, but not any shared ones behind its elements' energies and its competing phases."]}}